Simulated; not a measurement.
{"formula": "MoAuAl2", "space_group": "P4/mmm", "property": "optical response and colour of a metal", "method": {"name": "r²SCAN", "program": "dft", "known_error": "In our tests on 21 metals, its reflectance near 633 nm missed the measured one by 4 percentage points in the median, but by 19 to 28 in copper, TiN and AuAl₂, and in an earlier test by 38 in VN."}, "notes": ["The spectrum is that of independent particles, without local fields or spin–orbit coupling. The free electrons' damping isn't calculated, but taken as 0.1 eV. The transitions between bands are smeared by 0.1 eV, and their lifetimes, which would smooth peaks and dips, are left out.", "A reflectance is a flat surface's at normal incidence, and the colour is that of its mirror reflection in daylight. They and ε are means over polarisations. The film is free-standing and has that mean ε, and the sunlight is AM1.5G. The sphere is far smaller than the wavelength, and a value for a range is a mean over photon energy.", "r²SCAN puts the filled d bands of Au too high, so any transitions from them begin too low, in a true metal by some tenths of an eV. These are the figures of the magnetic order that is given, and can change much with that order. The plasma energy and colour can be far off if the moments are false.", "The lowest plasmon is taken as the first energy at which ε₁ rises through zero with an ε₂ under 2, or under 5 if that zero is sharp. The strongest peak of energy loss can lie far higher. Over 8 eV ε₁ often grazes zero, so the plasmon can be many eV wide, and another zero could have counted. Its energy hasn't been tested against measurement.", "The remaining notes are on the crystal's structure and ground state.", "r²SCAN can give a metal moments that are too large, or that the real one lacks, and can choose the wrong order."], "structure": {"cell": {"a": 4.17, "c": 3.503}, "sites": [["Mo", "1a", 0, 0, 0], ["Au", "1c", 0.5, 0.5, 0], ["Al", "2e", 0, 0.5, 0.5]], "relaxed_in": "r²SCAN", "starting_structure": "a calculated one from the Alexandria database"}, "values": {"unscreened_plasma_energy_of_free_electrons_eV": 4.41, "least_unscreened_plasma_energy_over_polarisations_eV": 4.33, "polarisation_of_plasmon_and_onset": "none, as they are those of the mean ε", "lowest_plasmon_eV": 18.95, "interband_onset_eV": null, "reflectance_percent": {"450 nm": 42, "550 nm": 46, "633 nm": 48, "650 nm": 48}, "permittivity_at_633_nm": {"ε1": 7.1, "ε2": 18}, "interband_ε2": {"0.5 eV": 11, "0.75 eV": 10, "1 eV": 11, "1.25 eV": 16, "1.5 eV": 14, "2 eV": 18, "3 eV": 11, "5 eV": 12}, "colour_CIELAB": {"L*": 73, "a*": 1, "b*": 4, "C*": 4}, "sunlight_absorbed_by_an_opaque_piece_percent": 52, "daylight_through_a_10_nm_film_percent": 27, "width_of_hyperbolic_range_eV": 0.0, "absorption_of_a_small_sphere_in_water_um2_per_um3": {"400 to 700 nm": 13, "700 to 1350 nm": 6.0}, "mean_interband_ε2_from_800_to_2500_nm": 13}, "ground_state": {"method": "r²SCAN", "program": "dft", "energy_above_hull_meV_per_atom": 58, "magnetic_order": "antiferromagnetic"}, "notes_on_the_results": {"notes": ["The free electrons' plasma energy is 4.41 eV (4.3 across c and 4.6 along c). The mean ε₁ first rises through zero at 0.92 eV, but with an ε₂ of 13 that is too damped to count as a plasmon. The lowest zero that is sharp, or has little loss, is the plasmon at 18.95 eV.", "Up to 8 eV, the mean ε₂ of the transitions between bands has local peaks of 19 at 1.9 eV, 16 at 4.6 eV and 14 at 5.6 eV. It is already over 1 at 0.3 eV, the lowest energy that is looked at, so no onset is given. A clear window, in which it stays under 1 just above the plasmon, is looked for only where the plasmon lies under 5 eV.", "At 633 nm, depending on the polarisation, it reflects 46% across c and 51% along c, a contrast of 6 points by the unrounded values.", "Between 0.5 and 5 eV, a small sphere of it in water absorbs with its most prominent peak at 0.89 eV, where its cross-section for each volume is 7.7 μm² per μm³ and ε is −1.9 + 9.1i for the polarisation that absorbs most. By 5 eV that cross-section has risen further, to 31. The sphere's plasmon needs ε₁ near −3.5 and a small ε₂.", "From 4.66 eV to 5.81 eV, ε₁ is negative for one polarisation and positive for another. But to count as hyperbolic it has to be larger in size than ε₂ in both, and no such range is 0.05 eV wide. Within that stretch it comes nearest at 4.84 eV, where ε is 5.3 + 9.4i across c and −6.8 + 18i along c."]}, "run_times": {"this_property": ["r²SCAN single point with independent-particle optics (8 atoms, 1,694 k-points, 847-point k-mesh for the optics, 88 bands, k·p interpolation between the k-points, spin-polarised): 53 s on 16 vCPUs (Intel Xeon)."]}}